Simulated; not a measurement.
{"formula": "Hf2CuN", "space_group": "Cmcm", "property": "electric field gradients and quadrupole couplings", "method": {"name": "r²SCAN", "program": "dft", "known_error": "In our tests on 74 crystals, 83 quadrupole couplings of various elements lay typically 10% from the measured ones, and within 25% four times in five, though small ones can be far off."}, "notes": ["The gradients are for atoms at rest. Vzz is the tensor's principal value of largest size. A coupling is the size of eQVzz/h, for the isotope's tabulated quadrupole moment Q (Stone, IAEA, INDC(NDS)-0833, 2021). A site's number counts its element's sites in the structure's order.", "Spin–orbit coupling is left out, which can move the gradients at and beside Hf. In our tests it moved some heavy elements' by next to nothing, and Bi's in Bi₂Se₃ by over half."], "caution": "Some of these results are doubtful; see the notes after them.", "values": {"sites": {"Hf1": {"Vzz_1e21_V_per_m2": 13.3, "asymmetry": 0.78, "isotope": "177Hf", "quadrupole_coupling_size_MHz": 1083, "highest_NQR_line_MHz": 217}, "Hf2": {"Vzz_1e21_V_per_m2": -11.1, "asymmetry": 0.33, "isotope": "177Hf", "quadrupole_coupling_size_MHz": 902, "highest_NQR_line_MHz": 191}, "Cu": {"Vzz_1e21_V_per_m2": 4.97, "asymmetry": 0.25, "Vzz_axis": "along a", "isotope": "63Cu", "quadrupole_coupling_size_MHz": 26.4, "highest_NQR_line_MHz": 13.3}, "N": {"Vzz_1e21_V_per_m2": -0.98, "asymmetry": 0.61, "isotope": "14N", "quadrupole_coupling_size_MHz": 0.487, "highest_NQR_line_MHz": 0.44}}}, "structure": {"cell": {"a": 3.196, "b": 16.365, "c": 4.397}, "sites": [["Hf", "4c", 0, 0.0995, 0.25], ["Hf", "4c", 0, 0.292, 0.25], ["Cu", "4c", 0, 0.46, 0.25], ["N", "4c", 0, 0.6962, 0.25]], "relaxed_in": "r²SCAN", "starting_structure": "a calculated one from the Alexandria database"}, "ground_state": {"method": "r²SCAN", "program": "dft", "energy_above_hull_meV_per_atom": 44, "magnetic_order": "none"}, "notes_on_the_results": {"notes": ["By Löwdin's projections, Cu's d orbitals hold 9.65 electrons, and dxy + dx²−y² − (dxz + dyz)/2 − dz² is −0.04, with z along the axis of Vzz. These counts move charge from anions to cations, so they compare only between sites with like neighbours, and to about 0.03 electron. A positive imbalance makes Vzz more positive, but uneven p orbitals, which aren't counted, often outweigh it.", "At Hf1, Hf2 and N, a coarser mesh of k-points may change the gradient by up to a quarter, or by 0.04 × 10²¹ V/m² where it is small."]}, "run_times": {"this_property": ["r²SCAN single point with electric field gradients, 2 runs (8 atoms): 25 s (1,620 k-points) and 39 s (3,520 k-points) on 16 vCPUs.", "r²SCAN single point (8 atoms, 972 k-points): 55 s on 4 vCPUs (AMD EPYC).", "Together these used 21 vCPU-minutes."]}}